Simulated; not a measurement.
{"material": "amorphous B₃₉Zn₃₉Si₂₂ oxide", "family": "silicate glasses and oxynitrides", "design": {"base": "B", "second": "Si", "second_percent": 22, "third": "Zn", "third_percent": 39, "fourth": null, "fourth_percent": 0, "nitrogen": 0}, "nominal_atomic_percent": {"B": 16.15, "O": 58.59, "Si": 9.11, "Zn": 16.15}, "method": "One cell of this glass, which learned potentials quenched from the melt and DFT then relaxed. One cell's values scatter about the glass's. Springs kept the hot anions from pairing. So fast a quench leaves more disorder than a real glass has, and the composition may really crystallise or unmix. VASP then calculated the cells in r²SCAN+rVV10 at one k-point, without spin. A cell counts as relaxed if no force is over 0.15 eV/Å. A learned potential proposes how the ions follow a strain or a field, and directions in which it slides are pinned. That can leave one cell's modulus a fifth too high. The moduli are Voigt's averages, an upper bound. Neighbours are counted within 1.32 times the cation's usual distance to its three nearest anions, and their means are over the cations. The mean bond length averages each kind of bond's median. The formation energy is from the elements' crystals and molecules, whose runs had their own cutoff and k-meshes, with no correction. The electrons' responses are plain r²SCAN's. The spectrum is of independent electrons on a finer mesh, with the empty bands raised by HSE06's shift. Tauc's line is fitted where α is 30,000 to 200,000 per cm, and no gap is given where it ends well below the cells' lowest transitions. The index is at 633 nm, from ε∞ in a finite field, with that spectrum's dispersion.", "check_against_measurements": {"summary": "Against measurements on dense films and bulk glasses of oxides and oxynitrides, this method's mean error, and its root-mean-square error in a change, were: density 1% low and 5% (45 cases); Young's modulus 18% low and 21% (29 cases); index 1% high and 3% (34 cases); dielectric constant κ 3% low and 37% (76 cases); Tauc gap 13% low and 23% (31 cases, and 1 with no value). Over amorphous materials of all sorts, they were 1% high and 2% for 50 bond lengths, and 1% high and 13% for 53 coordination numbers. No formation energy or thermal conductivity was compared.", "properties": {"density": {"bar": "met", "least_change_taken_as_resolved": "12%"}, "Young's modulus": {"bar": "missed, with an error in a change of 21% (23% among films), against a bar of 11% and 64% for predicting no change", "least_change_taken_as_resolved": "26%"}, "refractive index": {"bar": "missed, with an error in a change of 4.1% among films, against a bar of 3.5% and 19% for predicting no change", "least_change_taken_as_resolved": "7%"}, "dielectric constant κ": {"bar": "missed, with an error in a change of 37% (45% among films), against a bar of 15% and 90% for predicting no change", "least_change_taken_as_resolved": "57%"}, "Tauc gap": {"bar": "missed, with an error in a change of 23%, against a bar of 9% and 39% for predicting no change", "least_change_taken_as_resolved": "26%"}, "mean bond length": {"bar": "missed, with an error in a change of 2.7% among films, against a bar of 2% and 22% for predicting no change", "least_change_taken_as_resolved": "4%"}, "mean coordination number": {"bar": "missed, with an error in a change of 13% (15% among films), against a bar of 10% and 69% for predicting no change", "least_change_taken_as_resolved": "17%"}}}, "atoms_in_the_cell": {"B": 16, "O": 58, "Si": 9, "Zn": 16}, "density_g_per_cm3": 3.354, "youngs_modulus_gpa": 62.98, "mean_coordination": 3.902, "mean_bond_length_angstrom": 1.745, "formation_energy_ev_per_atom": -2.312, "static_dielectric_constant": 7.012, "refractive_index": 1.643, "bulk_modulus_gpa": 50.27, "shear_modulus_gpa": 24.388, "electronic_dielectric_constant": 2.657, "hse06_gap_between_levels_at_gamma_ev": 4.965, "failures": [], "structure_from_the_learned_potential": {"cubic_cell_side_angstrom": 10.652, "positions_angstrom": {"B": [[3.694, 7.736, 10.627], [1.059, 2.932, 5.37], [5.551, 5.678, 7.908], [5.907, 6.109, 3.121], [2.655, 10.16, 3.48], [10.361, 0.789, 5.008], [2.135, 0.607, 9.513], [3.975, 5.09, 4.111], [9.189, 4.01, 2.768], [8.43, 8.02, 10.629], [2.589, 4.254, 1.375], [7.354, 2.734, 6.683], [10.285, 4.724, 8.805], [10.51, 0.156, 2.603], [3.398, 3.471, 5.969], [5.906, 8.616, 10.109]], "O": [[0.648, 4.96, 9.654], [0.927, 10.495, 9.189], [9.841, 3.811, 1.606], [4.725, 8.002, 9.767], [8.41, 8.465, 1.336], [5.79, 7.307, 3.749], [10.228, 5.322, 7.517], [3.991, 3.944, 4.835], [2.105, 6.211, 7.415], [8.956, 6.622, 10.479], [0.348, 6.719, 5.382], [2.412, 8.831, 3.32], [3.327, 4.375, 0.242], [7.161, 5.773, 2.646], [8.88, 7.643, 3.733], [9.491, 5.182, 3.454], [8.556, 3.337, 6.176], [6.723, 2.203, 5.572], [7.083, 2.687, 7.976], [4.5, 0.311, 6.867], [4.894, 1.659, 9.131], [0.301, 0.939, 3.652], [10.409, 0.766, 1.421], [6.938, 3.697, 10.356], [3.109, 6.127, 4.395], [4.465, 8.565, 5.61], [8.576, 1.478, 9.773], [10.599, 10.205, 5.687], [3.087, 0.009, 4.696], [2.055, 3.452, 6.183], [2.441, 7.425, 10.064], [4.216, 2.937, 6.926], [5.914, 9.997, 10.285], [6.914, 5.58, 8.164], [9.113, 9.011, 9.822], [5.195, 6.322, 6.762], [0.096, 7.9, 7.745], [0.108, 7.186, 1.859], [4.624, 5.155, 8.778], [9.159, 3.998, 9.087], [3.823, 7.682, 1.318], [6.999, 7.832, 10.158], [8.312, 3.115, 3.352], [10.276, 9.515, 2.93], [2.563, 0.353, 2.394], [2.403, 9.351, 6.993], [2.486, 2.947, 1.986], [4.484, 1.281, 0.935], [8.946, 1.034, 4.864], [2.003, 1.493, 10.629], [0.749, 3.552, 4.208], [7.602, 5.896, 5.254], [8.07, 8.334, 6.445], [0.446, 1.8, 5.845], [4.894, 5.178, 3.079], [2.448, 1.366, 8.224], [3.296, 10.348, 9.789], [1.851, 5.242, 1.964]], "Si": [[7.984, 2.86, 9.379], [3.606, 9.865, 6.052], [4.7, 0.404, 10.214], [3.997, 1.569, 7.745], [9.594, 8.198, 2.343], [8.178, 2.409, 4.793], [2.902, 1.487, 1.315], [0.585, 6.568, 6.974], [8.237, 6.142, 3.828]], "Zn": [[1.99, 7.39, 1.762], [10.406, 5.561, 0.707], [0.475, 2.527, 2.404], [1.012, 0.208, 7.162], [8.328, 5.268, 6.878], [9.726, 8.547, 5.408], [7.446, 5.601, 10.042], [1.654, 8.655, 8.76], [1.096, 5.477, 3.983], [9.82, 0.153, 10.302], [4.029, 7.906, 3.6], [2.635, 5.535, 9.288], [3.453, 6.939, 6.29], [6.412, 7.57, 5.801], [5.016, 3.74, 10.078], [8.816, 8.548, 8.084]]}}, "structure_relaxed_by_dft": {"cubic_cell_side_angstrom": 10.592, "positions_angstrom": {"B": [[3.665, 7.721, 10.584], [1.035, 2.929, 5.395], [5.52, 5.641, 7.836], [5.792, 6.025, 2.991], [2.62, 10.182, 3.528], [10.307, 0.766, 5.057], [2.161, 0.632, 9.525], [3.89, 5.063, 4.036], [9.127, 3.915, 2.667], [8.422, 7.983, 10.52], [2.569, 4.274, 1.365], [7.316, 2.699, 6.642], [10.244, 4.673, 8.726], [10.445, 0.101, 2.695], [3.396, 3.468, 5.953], [5.899, 8.558, 10.039]], "O": [[0.682, 4.918, 9.557], [0.956, 10.456, 9.213], [9.835, 3.689, 1.545], [4.706, 7.948, 9.728], [8.349, 8.486, 1.272], [5.712, 7.21, 3.655], [10.163, 5.281, 7.435], [3.967, 3.955, 4.815], [2.097, 6.163, 7.323], [8.962, 6.589, 10.423], [0.302, 6.7, 5.313], [2.336, 8.857, 3.353], [3.323, 4.381, 0.247], [7.04, 5.68, 2.49], [8.697, 7.531, 3.663], [9.395, 5.124, 3.315], [8.504, 3.319, 6.106], [6.668, 2.163, 5.53], [7.076, 2.63, 7.938], [4.535, 0.293, 6.887], [4.92, 1.672, 9.12], [0.388, 0.862, 3.72], [10.4, 0.669, 1.491], [6.912, 3.696, 10.314], [3.037, 6.115, 4.314], [4.46, 8.546, 5.519], [8.505, 1.449, 9.808], [10.498, 10.136, 5.774], [3.05, 0.077, 4.752], [2.054, 3.434, 6.186], [2.415, 7.385, 10.04], [4.231, 2.931, 6.896], [5.926, 9.93, 10.269], [6.884, 5.532, 8.088], [9.093, 8.974, 9.708], [5.15, 6.293, 6.699], [0.106, 7.852, 7.699], [0.08, 7.21, 1.875], [4.599, 5.122, 8.718], [9.134, 3.94, 9.029], [3.786, 7.726, 1.346], [6.991, 7.765, 10.034], [8.236, 3.052, 3.28], [10.05, 9.451, 3.083], [2.62, 0.424, 2.435], [2.428, 9.283, 7.002], [2.519, 2.995, 2.034], [4.543, 1.331, 0.982], [8.906, 1.014, 4.817], [2.046, 1.554, 0.029], [0.701, 3.536, 4.228], [7.456, 5.716, 5.118], [8.053, 8.135, 6.351], [0.424, 1.798, 5.889], [4.762, 5.112, 2.955], [2.481, 1.374, 8.221], [3.322, 10.314, 9.818], [1.762, 5.252, 1.894]], "Si": [[7.95, 2.831, 9.353], [3.616, 9.823, 6.054], [4.738, 0.426, 10.213], [4.029, 1.572, 7.732], [9.453, 8.159, 2.345], [8.113, 2.378, 4.738], [2.961, 1.545, 1.359], [0.575, 6.529, 6.906], [8.096, 6.02, 3.707]], "Zn": [[1.931, 7.466, 1.76], [10.426, 5.512, 0.706], [0.527, 2.464, 2.44], [1.035, 0.231, 7.185], [8.269, 5.289, 6.769], [9.691, 8.475, 5.296], [7.423, 5.595, 9.966], [1.617, 8.603, 8.745], [1.017, 5.46, 3.905], [9.773, 0.142, 10.3], [3.986, 7.919, 3.509], [2.634, 5.487, 9.197], [3.423, 6.924, 6.201], [6.36, 7.493, 5.683], [5.001, 3.726, 10.039], [8.789, 8.521, 7.966]]}}, "run_times": ["melt and quench on the learned potential PET-MAD-S 1.6 (with VASP's single points, to correct its pressure), 6 runs (99 atoms): 2,155 to 3,514 s each on 16 vCPUs (AMD EPYC, Intel Xeon).", "r²SCAN+rVV10 relaxation in VASP, 6 runs (99 atoms): 839 to 2,792 s each on 16 vCPUs (AMD EPYC, Intel Xeon).", "r²SCAN response to a field in VASP, 4 runs (99 atoms): 1,275 to 1,949 s each on 16 vCPUs (AMD EPYC).", "r²SCAN+rVV10 force constants in VASP, 4 runs (99 atoms): 1,138 to 1,281 s each on 16 vCPUs (AMD EPYC).", "r²SCAN+rVV10 elastic constants in VASP, 6 runs (99 atoms): 1,681 to 2,446 s each on 16 vCPUs (AMD EPYC, Intel Xeon).", "HSE06 levels in VASP, 4 runs (99 atoms): 110 to 217 s each on 16 vCPUs (AMD EPYC, Intel Xeon).", "r²SCAN optical spectrum in VASP, 4 runs (99 atoms): 1,044 to 1,698 s each on 16 vCPUs (AMD EPYC)."]}